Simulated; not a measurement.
{"formula": "Y2Pd3AgGe4", "space_group": "P-4m2", "property": "electric field gradients and quadrupole couplings", "method": {"name": "r²SCAN", "program": "our DFT code", "known_error": "In our tests on 74 crystals, 83 quadrupole couplings of various elements lay typically 10% from the measured ones, and within 25% four times in five, though small ones can be far off."}, "notes": ["The gradients are for atoms at rest. Vzz is the tensor's principal value of largest size. A coupling is the size of eQVzz/h, for the isotope's tabulated quadrupole moment Q (Stone, IAEA, INDC(NDS)-0833, 2021). A site's number counts its element's sites in the structure's order."], "caution": "Some of these results are doubtful; see the notes after them.", "structure": {"cell": {"a": 4.218, "c": 10.484}, "sites": [["Y", "2g", 0, 0.5, 0.2494], ["Pd", "1a", 0, 0, 0], ["Pd", "2g", 0, 0.5, 0.6285], ["Ag", "1b", 0.5, 0.5, 0], ["Ge", "1c", 0.5, 0.5, 0.5], ["Ge", "1d", 0, 0, 0.5], ["Ge", "2g", 0, 0.5, 0.8583]], "relaxed_in": "r²SCAN", "starting_structure": "a calculated one from the Alexandria database"}, "values": {"sites": {"Y": {"Vzz_1e21_V_per_m2": 3.38, "asymmetry": 0.14}, "Pd1": {"Vzz_1e21_V_per_m2": -0.99, "asymmetry": 0.0, "isotope": "105Pd", "quadrupole_coupling_size_MHz": 15.7, "highest_NQR_line_MHz": 4.72}, "Pd2": {"Vzz_1e21_V_per_m2": -0.7, "asymmetry": 0.18, "isotope": "105Pd", "quadrupole_coupling_size_MHz": 11.2, "highest_NQR_line_MHz": 3.33}, "Ag": {"Vzz_1e21_V_per_m2": -0.28, "asymmetry": 0.0}, "Ge1": {"Vzz_1e21_V_per_m2": -7.15, "asymmetry": 0.0, "Vzz_axis": "along c", "isotope": "73Ge", "quadrupole_coupling_size_MHz": 33.9, "highest_NQR_line_MHz": 5.65}, "Ge2": {"Vzz_1e21_V_per_m2": -7.09, "asymmetry": 0.0, "Vzz_axis": "along c", "isotope": "73Ge", "quadrupole_coupling_size_MHz": 33.6, "highest_NQR_line_MHz": 5.6}, "Ge3": {"Vzz_1e21_V_per_m2": -0.8, "asymmetry": 0.4, "Vzz_axis": "at right angles to c", "isotope": "73Ge", "quadrupole_coupling_size_MHz": 3.8, "highest_NQR_line_MHz": 0.626}}}, "ground_state": {"method": "r²SCAN", "program": "our DFT code", "energy_above_hull_meV_per_atom": 54, "magnetic_order": "none"}, "notes_on_the_results": {"notes": ["By Löwdin's projections, Ge1's p orbital along the axis of Vzz holds 1.10 electrons, and the two across it 0.89 each on average; Ge2's p orbital along the axis of Vzz holds 1.10 electrons, and the two across it 0.90 each on average; Ge3's p orbital along the axis of Vzz holds 1.09 electrons, and the two across it 1.07 each on average. These counts move charge from anions to cations, so they compare only between sites with like neighbours, and to about 0.03 electron. In our tests such counts followed large changes of a gradient, but not always those of about 10%.", "The gradient at Pd1 and Pd2 is what is left of large parts that cancel. In our repeats of gradients over 0.3 × 10²¹ V/m² that passed our other checks, our DFT code's and VASP's sizes differed by over a quarter at 3 of 36 sites of Pd and 12 of 55 of Pt.", "At Y, Pd1, Pd2 and Ag, a coarser mesh of k-points may change the gradient by up to a quarter, or by 0.04 × 10²¹ V/m² where it is small."]}, "run_times": {"this_property": ["Our DFT code, r²SCAN single point with electric field gradients (10 atoms, 2,250 k-points): 36 s on 16 vCPUs (AMD EPYC).", "Our DFT code, r²SCAN single point with electric field gradients (10 atoms, 968 k-points): 43 s on 4 vCPUs (AMD EPYC).", "Our DFT code, r²SCAN single point (10 atoms, 486 k-points): 41 s on 4 vCPUs (AMD EPYC).", "Together these used 15 vCPU-minutes."]}}